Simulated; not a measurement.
{"formula": "Y3PdTe2", "space_group": "C2/m", "property": "plasma frequency and Fermi velocity", "method": {"name": "r²SCAN+rVV10", "program": "The DFT code and BoltzTraP2 26.3.1", "known_error": "In our tests on 28 metals, its plasma frequencies missed the measured ones by 13% in the median and were mostly too high, most of all in the magnets Fe and FeSn, at 1.7 and 2.6 times the measured."}, "notes": ["BoltzTraP2 interpolated the bands from 4044 irreducible k-points. The sums over the Fermi surface are at 300 K, without spin–orbit coupling. The plasma frequency is Drude's, unscreened. All electrons are taken to have one mean free path λ, which isn't calculated. Correlations that make electrons heavier are left out."], "structure": {"cell": {"a": 7.264, "b": 12.643, "c": 7.643, "beta": 108.78}, "sites": [["Y", "4i", 0.2852, 0, 0.7799], ["Y", "8j", 0.2448, 0.3217, 0.7732], ["Pd", "4g", 0, 0.3302, 0], ["Te", "2a", 0, 0, 0], ["Te", "2d", 0, 0.5, 0.5], ["Te", "4h", 0, 0.1569, 0.5]], "relaxed_in": "r²SCAN+rVV10", "starting_structure": "a calculated one from the Alexandria database"}, "values": {"plasma_frequency_eV": 2.0, "rms_fermi_velocity_1e5_m_per_s": 2.74, "resistivity_times_mean_free_path_1e-16_ohm_m2": 36.4, "lowest_plasma_frequency_eV": 1.84, "highest_plasma_frequency_eV": 2.15, "resistivity_times_mean_free_path_along_best_axis_1e-16_ohm_m2": 32.8, "resistivity_times_mean_free_path_along_worst_axis_1e-16_ohm_m2": 40.5}, "ground_state": {"method": "r²SCAN+rVV10", "program": "dft", "energy_above_hull_meV_per_atom": 44, "magnetic_order": "none"}, "notes_on_the_results": {"notes": ["The plasma frequency is 2.15 eV at 7° from [101], 2.00 at 10° from [10−1] and 1.84 along b, with a root mean square of 2.00. On their own k-mesh, these sums have 0.57 states per eV and atom at the Fermi level.", "The resistivity times λ is 32.8 × 10⁻¹⁶ Ω m² at 19° from the normal to the bc plane, 36.7 at 19° from c and 40.5 along b, with a harmonic mean of 36.4."]}, "run_times": {"this_property": ["r²SCAN+rVV10 single point with band energies, 11 runs (12 atoms, 180 k-points): from 18 s (bands at 77 k-points) to 82 s (bands at 1,348 k-points) on 16 vCPUs (AMD EPYC), summing to 8.7 min.", "BoltzTraP2, band interpolation and Boltzmann transport, 4 runs (12 atoms, 6 bands): from 2 s (77 irreducible k-points) to 7 s (1,372 irreducible k-points) on 4 vCPUs (Intel Xeon), summing to 15 s.", "BoltzTraP2, band interpolation and Boltzmann transport (12 atoms, 6 bands, 4,044 irreducible k-points): 43 s on 32 vCPUs (AMD EPYC).", "Together these used 2.7 vCPU-hours."]}}